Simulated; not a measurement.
{"formula": "Pb2Bi2S5", "space_group": "P-3m1", "property": "spin–orbit splittings at the band edges", "method": {"name": "r²SCAN with spin–orbit coupling", "program": "dft", "known_error": "In our tests on 11 semiconductors with no atom heavier than tellurium, r²SCAN's split-off energies were typically 5% under the measured ones (in Carrier and Wei, arXiv:cond-mat/0403409), while its gaps are usually too narrow, and its spin splittings have had only one test against measurement (Sakano et al., arXiv:1205.3005)."}, "notes": ["The bands, and so the gap, were made self-consistent with spin–orbit coupling, with no atom moved.", "The crystal has an inversion, which with time reversal keeps every level twofold, so no band's spins are split.", "Coordinates of k are in the reciprocal axes of the conventional cell.", "The remaining notes are on the crystal's structure and ground state.", "The ground state's two gaps alone don't show whether spin–orbit coupling has inverted the bands.", "Without spin–orbit coupling, the gap in r²SCAN+rVV10 of a compound of Pb, Bi or Po can be far wider than the real one, as it is in PbTe and Bi₂Te₃.", "With spin–orbit coupling a gap in r²SCAN+rVV10 is usually too narrow, unless the bands are inverted, so it needn't be nearer the real one than the gap without."], "caution": "Some of these results are doubtful; see the notes after them.", "values": {"r²SCAN_gap_without_the_coupling_eV": 1.07, "r²SCAN_gap_with_the_coupling_eV": 0.51, "valence_top_at": "near k = (0, 0.4, 0.38)", "conduction_bottom_at": "Γ", "valence_spin_splitting_meV": 0, "valence_spin_splitting_coefficient_α_eV_Å": 0, "conduction_spin_splitting_meV": 0, "conduction_spin_splitting_coefficient_α_eV_Å": 0}, "structure": {"cell": {"a": 4.089, "c": 16.252}, "sites": [["Pb", "2d", "1/3", "2/3", 0.1093], ["Bi", "2c", 0, 0, 0.3308], ["S", "1a", 0, 0, 0], ["S", "2d", "1/3", "2/3", 0.4156], ["S", "2d", "1/3", "2/3", 0.7826]], "relaxed_in": "r²SCAN+rVV10", "starting_structure": "a calculated one from the Alexandria database"}, "ground_state": {"method": "r²SCAN+rVV10", "program": "dft", "energy_above_hull_meV_per_atom": 23, "magnetic_order": "none"}, "notes_on_the_results": {"notes": ["In so narrow a gap the coupling may have inverted the bands, which this calculation doesn't check.", "Without the coupling, neither edge is a threefold level that lies clear of the other bands, so no split-off energy is given."]}, "run_times": {"this_property": ["r²SCAN single point, 2 runs (9 atoms): 6 s (225 k-points) and 8 s (72 k-points) on 4 vCPUs.", "r²SCAN single point with band energies, 2 runs (9 atoms, 72 k-points): 6 s (bands at 20 k-points) and 8 s (bands at 59 k-points) on 4 vCPUs (AMD EPYC).", "r²SCAN+SOC single point with band energies (9 atoms, 72 k-points, with a search for the band edges over many further k-points): 4 s on 16 vCPUs (AMD EPYC).", "Together these used 2.9 vCPU-minutes."]}}